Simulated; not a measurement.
{"material": "amorphous SiO₂/largely crystalline HfO₂ with an oxide layer of 75% Ac and 25% Ce", "family": "dipole layers between amorphous silica and largely crystalline hafnia", "design": {"dopant": "Ac", "codopant": "Ce", "share": 25}, "added_cations_1e14_per_cm2": {"Ac": 5.44, "Ce": 1.81}, "method": "Learned potentials made this structure. NEP89 quenched the two films, and PET-MAD relaxed them, and then, with every mass set to 25 u, melted the middle of the stack at 5000 K, held it at 3200 K for 4.5 ps, cooled it to 1400 K in 9 ps and then to 100 K, and relaxed it. r²SCAN at 500 eV (PAW, Γ point, dipole correction) then relaxed it for up to 12 steps, towards 0.12 eV/Å. Atoms tagged 0 stayed where the potentials put them, and those tagged 2 moved as one body. The undoped stacks' and crystalline oxides' values were calculated beforehand in the DFT code, with the same PAW files. A threshold shift is the vacuum step of a blank, which is the same stack with a layer of HfO₂, less this stack's.", "check_against_measurements": "This method missed its check: for six elements, differences between mean shifts were 0.32 V off, where 0.25 was allowed and predicting no change gives 0.44. That supports a large change's direction, and not its size. The other quantities are unchecked. No measured shift was compared for Ac. No measured shift was compared for Ce.", "limits": "There is no silicon channel, gate metal or fixed charge, and the layer was put at the interface by hand. The potentials have no explicit long-range electrostatics. PET-MAD's energies favour large dipoles more than r²SCAN's do, so it probably exaggerates differences between layers. The slab's free faces can set its gap. The melt's height is fixed by an assumed volume for each oxide, which the added thickness mostly repeats.", "note": "This is one small glass. Its step scatters from glass to glass by 0.6 to 1.2 V, depending on the layer, so only the mean of many is a prediction. A state's shares are as the DFT code divides it among the atoms, and another division would give other shares.", "zero_of_the_shifts": "The blank only adds HfO₂ to HfO₂, which should shift nothing, yet its vacuum step lies 0.26 ± 0.05 V from that of the stack with no layer, for an unknown cause. So the zero of these shifts is unsure by about that much, and those from the blank were mostly more negative than the measured ones.", "threshold_shift_of_all_cells_V": {"mean": -0.518, "standard_error": 0.067, "cells": 126, "mean_from_the_stack_with_no_layer": -0.249}, "r2SCAN": {"vacuum_step_hafnia_less_silica_eV": -0.227, "slab_gap_eV": 1.499, "highest_filled_state_shares": {"O": 0.95, "Si": 0.0, "Hf": 0.05, "Ac": 0.0, "Ce": 0.0}, "lowest_empty_state_shares": {"O": 0.04, "Si": 0.0, "Hf": 0.0, "Ac": 0.0, "Ce": 0.96}, "threshold_shift_V": -1.04, "largest_force_left_eV_per_angstrom": 0.113, "dopants": {"Ac": {"effective_coordination_number": 6.05, "oxygen_bond_angstrom": 2.537, "share_of_its_oxygens_on_Si": 0.46, "share_of_its_oxygens_on_Hf": 0.54}, "Ce": {"effective_coordination_number": 3.62, "oxygen_bond_angstrom": 2.136, "share_of_its_oxygens_on_Si": 0.33, "share_of_its_oxygens_on_Hf": 0.67}}, "Si_O_Si_bridges": 41, "oxygens_on_one_Si": 14, "O_O_bonds": 0}, "structure_from_the_learned_potentials": {"cell_angstrom": [10.5, 10.5, 30.0], "elements": "O O Si O O O O O O Si Si O Si Si Si O O O Si O O O Si O O O Si Si O O Si O O O Si O Si O O Si O O O O O Si O Si O Si Si O O Si Si Si O O O O O Si O O O O Si Si O O O O Hf O O Hf Hf O O Hf O O O Hf O O O O O O O O O Hf O O O Hf Hf O O Hf O Hf O O Hf O Hf O Hf O O O Hf O Hf Hf O O O O O Hf Hf O Hf Hf Hf Hf O O O O O O Hf O O O O Hf O O Ac Ce Ac O O O O O O O O Ac O O O Ac O Ce Ac Ac O", "tags": "011110111000001011111011111000010110111000100010011000110110111011010101211221211111222112112222112221111222212121111222221121121111112211222222111111111111111111111", "positions_angstrom": [[4.499, 5.243, 8.16], [10.016, 2.985, 9.826], [8.543, 4.959, 12.79], [4.675, 8.123, 10.966], [1.938, 8.616, 10.817], [5.368, 9.921, 7.99], [7.094, 4.488, 13.168], [10.341, 9.115, 12.253], [1.603, 4.354, 11.353], [0.792, 3.009, 8.81], [7.914, 2.068, 6.536], [8.447, 5.785, 8.669], [2.76, 0.124, 5.796], [0.438, 2.083, 6.025], [8.581, 6.683, 10.032], [2.792, 8.955, 5.382], [2.886, 2.514, 12.434], [9.947, 7.615, 10.084], [2.587, 4.754, 16.177], [7.314, 7.697, 10.277], [0.965, 6.687, 12.032], [0.823, 3.657, 5.641], [3.453, 9.172, 11.008], [6.066, 0.823, 10.033], [5.819, 1.68, 12.587], [7.179, 10.211, 12.486], [9.496, 2.447, 11.263], [3.788, 9.513, 8.183], [1.086, 4.467, 8.091], [6.609, 2.054, 5.531], [2.963, 7.455, 6.213], [3.02, 6.129, 10.208], [4.731, 3.863, 5.906], [8.02, 1.904, 11.105], [4.323, 5.249, 9.754], [4.02, 1.155, 5.377], [2.68, 3.126, 10.99], [9.532, 10.468, 14.224], [3.626, 9.998, 12.358], [8.201, 5.135, 7.212], [9.337, 1.757, 5.783], [6.716, 5.608, 6.643], [10.434, 1.295, 11.933], [8.079, 3.522, 7.24], [2.84, 0.066, 7.415], [6.01, 0.874, 8.405], [8.626, 5.78, 11.367], [5.057, 2.26, 6.063], [9.622, 5.495, 6.442], [0.073, 0.09, 13.034], [6.773, 0.948, 11.497], [3.342, 8.028, 7.69], [1.396, 0.926, 5.335], [5.08, 5.308, 6.63], [2.287, 5.824, 11.636], [6.011, 7.236, 11.172], [7.493, 1.018, 7.726], [1.532, 0.309, 13.675], [5.637, 5.782, 10.522], [1.676, 6.366, 6.23], [4.095, 3.785, 10.465], [2.984, 10.114, 13.862], [9.511, 3.639, 12.393], [4.261, 6.503, 5.832], [3.552, 10.03, 9.686], [6.32, 7.189, 12.741], [0.707, 5.04, 6.579], [0.517, 8.028, 11.237], [0.707, 1.94, 7.607], [2.024, 2.429, 9.706], [5.08, 1.998, 7.676], [2.844, 8.67, 14.503], [9.051, 4.711, 23.126], [5.65, 10.384, 20.897], [7.503, 0.576, 15.982], [3.799, 2.124, 24.231], [7.299, 2.125, 24.233], [0.286, 10.219, 18.859], [5.548, 6.073, 24.606], [1.675, 8.851, 19.15], [0.442, 2.442, 19.364], [5.467, 3.592, 17.438], [8.946, 7.373, 20.215], [0.164, 6.363, 20.407], [0.295, 8.847, 22.85], [9.052, 3.269, 24.655], [3.799, 8.847, 22.847], [3.268, 2.156, 19.489], [7.528, 5.252, 18.738], [3.803, 6.125, 22.648], [8.778, 8.12, 16.234], [0.614, 7.35, 18.402], [7.293, 8.846, 22.848], [9.044, 9.959, 23.133], [7.297, 6.127, 22.648], [9.044, 0.825, 24.605], [2.041, 4.908, 20.996], [8.94, 3.519, 19.409], [5.547, 9.963, 23.136], [7.303, 3.596, 22.839], [2.048, 3.266, 24.649], [0.092, 0.813, 20.551], [7.889, 0.328, 18.576], [6.825, 2.051, 17.396], [8.971, 4.928, 21.001], [0.299, 6.127, 22.646], [5.552, 4.713, 23.124], [5.548, 0.828, 24.612], [0.296, 7.37, 24.236], [9.022, 10.134, 21.036], [3.797, 7.371, 24.236], [0.084, 2.706, 15.085], [9.043, 8.515, 24.66], [3.63, 5.23, 18.996], [6.168, 0.531, 14.4], [2.032, 7.467, 20.591], [7.318, 6.229, 20.501], [0.297, 2.124, 24.23], [2.047, 6.071, 24.602], [3.801, 3.595, 22.838], [2.047, 0.824, 24.603], [0.295, 0.876, 22.646], [1.989, 10.289, 20.91], [7.441, 0.882, 20.473], [7.294, 7.371, 24.237], [4.075, 0.515, 14.666], [2.022, 3.732, 19.348], [2.047, 9.958, 23.131], [5.453, 5.481, 17.896], [3.895, 6.319, 20.58], [5.26, 0.753, 17.855], [2.181, 3.733, 17.366], [7.014, 2.592, 19.469], [3.808, 5.756, 16.437], [3.805, 0.876, 22.648], [2.047, 8.514, 24.658], [3.852, 0.418, 20.211], [8.746, 2.92, 17.446], [7.294, 0.877, 22.649], [0.299, 3.596, 22.836], [5.544, 8.518, 24.665], [2.051, 4.71, 23.124], [9.048, 6.073, 24.604], [5.55, 3.271, 24.651], [6.796, 8.982, 17.458], [3.648, 1.779, 16.753], [4.589, 7.209, 14.591], [1.269, 5.459, 15.57], [0.092, 4.901, 19.002], [5.531, 5.139, 21.072], [1.987, 0.758, 16.723], [5.601, 7.099, 19.497], [3.057, 3.633, 15.058], [3.303, 5.71, 12.869], [6.132, 9.078, 14.973], [4.955, 3.669, 13.42], [3.532, 9.456, 18.906], [5.775, 2.268, 15.362], [9.037, 2.143, 20.875], [10.052, 0.845, 16.622], [6.166, 6.738, 16.556], [1.014, 3.757, 13.825], [8.298, 8.27, 13.877], [9.725, 6.055, 16.832], [9.271, 5.772, 13.991]]}, "structure_after_r2SCAN": {"cell_angstrom": [10.5, 10.5, 30.0], "elements": "O O Si O O O O O O Si Si O Si Si Si O O O Si O O O Si O O O Si Si O O Si O O O Si O Si O O Si O O O O O Si O Si O Si Si O O Si Si Si O O O O O Si O O O O Si Si O O O O Hf O O Hf Hf O O Hf O O O Hf O O O O O O O O O Hf O O O Hf Hf O O Hf O Hf O O Hf O Hf O Hf O O O Hf O Hf Hf O O O O O Hf Hf O Hf Hf Hf Hf O O O O O O Hf O O O O Hf O O Ac Ce Ac O O O O O O O O Ac O O O Ac O Ce Ac Ac O", "tags": "011110111000001011111011111000010110111000100010011000110110111011010101211221211111222112112222112221111222212121111222221121121111112211222222111111111111111111111", "positions_angstrom": [[4.499, 5.243, 8.16], [10.006, 2.989, 9.795], [8.621, 4.944, 12.772], [4.719, 8.073, 10.664], [1.976, 8.464, 10.568], [5.368, 9.921, 7.99], [7.225, 4.306, 13.096], [10.413, 9.079, 12.041], [1.689, 4.199, 11.391], [0.792, 3.009, 8.81], [7.914, 2.068, 6.536], [8.447, 5.785, 8.669], [2.76, 0.124, 5.796], [0.438, 2.083, 6.025], [8.6, 6.667, 10.017], [2.792, 8.955, 5.382], [2.986, 2.281, 12.293], [9.985, 7.542, 9.953], [2.513, 4.54, 15.898], [7.341, 7.676, 10.26], [0.982, 6.615, 11.939], [0.823, 3.657, 5.641], [3.454, 9.042, 10.906], [6.07, 0.843, 10.012], [5.761, 1.656, 12.531], [7.157, 10.201, 12.41], [9.474, 2.483, 11.238], [3.788, 9.513, 8.183], [1.086, 4.467, 8.091], [6.609, 2.054, 5.531], [2.963, 7.455, 6.213], [3.016, 5.996, 10.193], [4.731, 3.863, 5.906], [7.99, 1.968, 11.114], [4.352, 5.18, 9.749], [4.02, 1.155, 5.377], [2.777, 3.013, 10.912], [9.536, 10.308, 14.068], [3.563, 9.546, 12.422], [8.201, 5.135, 7.212], [9.337, 1.757, 5.783], [6.716, 5.608, 6.643], [10.402, 1.296, 11.875], [8.079, 3.522, 7.24], [2.84, 0.066, 7.415], [6.01, 0.874, 8.405], [8.659, 5.784, 11.358], [5.057, 2.26, 6.063], [9.622, 5.495, 6.442], [0.043, -0.007, 12.876], [6.762, 0.968, 11.474], [3.342, 8.028, 7.69], [1.396, 0.926, 5.335], [5.08, 5.308, 6.63], [2.289, 5.707, 11.632], [6.005, 7.189, 11.087], [7.493, 1.018, 7.726], [1.517, 0.336, 13.468], [5.684, 5.704, 10.481], [1.676, 6.366, 6.23], [4.174, 3.687, 10.4], [2.85, 9.98, 13.859], [9.643, 3.669, 12.354], [4.261, 6.503, 5.832], [3.546, 10.071, 9.694], [6.195, 7.143, 12.666], [0.707, 5.04, 6.579], [0.571, 7.933, 11.089], [0.707, 1.94, 7.607], [2.046, 2.399, 9.633], [5.08, 1.998, 7.676], [2.51, 8.651, 14.643], [9.059, 4.579, 22.886], [5.672, 10.206, 20.665], [7.414, 0.464, 15.83], [3.808, 1.992, 23.991], [7.308, 1.993, 23.993], [0.288, 10.018, 18.663], [5.557, 5.941, 24.366], [1.715, 8.684, 18.949], [0.424, 2.284, 19.12], [5.404, 3.427, 17.33], [8.933, 7.207, 19.976], [0.164, 6.223, 20.158], [0.304, 8.715, 22.61], [9.06, 3.137, 24.415], [3.807, 8.715, 22.607], [3.192, 2.005, 19.234], [7.509, 5.096, 18.49], [3.812, 5.993, 22.408], [8.746, 8.141, 16.171], [0.648, 7.17, 18.232], [7.302, 8.714, 22.608], [9.052, 9.827, 22.893], [7.306, 5.995, 22.408], [9.053, 0.693, 24.366], [2.049, 4.765, 20.761], [8.964, 3.355, 19.19], [5.555, 9.831, 22.896], [7.312, 3.464, 22.6], [2.057, 3.134, 24.409], [0.141, 0.655, 20.313], [7.879, 0.196, 18.367], [6.792, 1.92, 17.272], [8.968, 4.772, 20.763], [0.308, 5.995, 22.406], [5.56, 4.581, 22.884], [5.556, 0.696, 24.372], [0.304, 7.238, 23.996], [9.053, 9.992, 20.81], [3.806, 7.239, 23.996], [-0.029, 2.373, 14.925], [9.052, 8.383, 24.42], [3.593, 5.125, 18.749], [6.077, 0.432, 14.292], [2.038, 7.33, 20.412], [7.317, 6.059, 20.257], [0.306, 1.992, 23.99], [2.056, 5.939, 24.362], [3.81, 3.463, 22.598], [2.056, 0.692, 24.363], [0.304, 0.744, 22.406], [2.061, 10.147, 20.616], [7.468, 0.739, 20.276], [7.302, 7.239, 23.997], [3.984, 0.391, 14.559], [1.991, 3.597, 19.113], [2.056, 9.826, 22.891], [5.424, 5.323, 17.695], [3.879, 6.189, 20.347], [5.168, 0.641, 17.928], [2.156, 3.579, 17.143], [7.016, 2.459, 19.319], [3.76, 5.513, 16.142], [3.814, 0.744, 22.409], [2.056, 8.382, 24.419], [3.974, 0.248, 19.77], [8.673, 2.744, 17.246], [7.303, 0.745, 22.409], [0.308, 3.464, 22.596], [5.553, 8.386, 24.425], [2.06, 4.578, 22.884], [9.056, 5.941, 24.364], [5.558, 3.139, 24.411], [6.663, 8.824, 17.364], [3.588, 1.664, 16.617], [4.408, 7.235, 14.515], [1.186, 5.117, 15.226], [0.082, 4.742, 18.761], [5.52, 4.998, 20.829], [1.966, 0.611, 16.543], [5.601, 6.952, 19.26], [3.034, 3.343, 14.872], [3.356, 5.66, 12.814], [6.014, 9.008, 14.879], [5.042, 3.702, 13.396], [3.588, 9.158, 18.602], [5.661, 2.131, 15.298], [9.069, 1.981, 20.653], [9.9, 0.5, 16.525], [6.107, 6.574, 16.334], [1.14, 3.071, 13.659], [8.215, 8.212, 13.803], [9.678, 5.949, 16.597], [9.173, 5.863, 13.967]]}, "run_times": ["melt and quench of 2 cells with the learned potential PET-MAD, 64 runs (165 atoms): 2,107 to 7,137 s each on 4 vCPUs (AMD EPYC, Intel Xeon).", "r²SCAN relaxation, 128 runs (165 atoms): 450 to 18,720 s each on 16 vCPUs (AMD EPYC, Intel Xeon).", "HSE06 single point, 4 runs (165 atoms): 809 to 3,202 s each on 16 vCPUs (AMD EPYC, Intel Xeon)."]}